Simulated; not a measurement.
{"property": "charge levels of a point defect", "host": "germanium", "formula": "Ge", "space_group": "Fd-3m", "defect": "As on a site of Ge", "symbol": "As_Ge", "method": "The defects' values and the gaps are calculated by DFT, and not measured. The main ones are the hybrid HSE06's, with r²SCAN's beside them where those were obtained. The program is the DFT code, a plane-wave PAW code, at 420 eV, with one mean-value k-point in each supercell. In every functional the cell is held at r²SCAN's lattice, and the host's sites and the distances between them are r²SCAN's. At each charge r²SCAN relaxed many starts in the small cell (sites, bonds made or broken, spins and random moves), and the best of those in the main cell. HSE06 then relaxed the best few at the charges that might be stable, with further starts where a carrier might settle on one atom. In the main cell the lowest states' energies add r²SCAN's change from that k-point to a 2×2×2 mesh. Charged cells have Kumagai and Oba's correction (Phys. Rev. B 89, 195205), by our own code, with the static permittivity. Band edges are the perfect crystal's in the same functional, a hybrid's from a coarse mesh plus r²SCAN's change to a fine one, and they aren't shifted to the measured gap. As a check of the size, r²SCAN's lowest structures were relaxed again in the large cell. There is no spin–orbit coupling, dispersion term or vibrational energy. Each run's spin is collinear and fixed. Open shells with no net spin were tried only on dangling bonds in a covalent crystal, or where some moments had turned over by themselves. Holes on separate anions were mostly tried only with parallel spins, so their net spin is undecided.", "known_error": "Against 60 measured levels of pairs, most of them in Si and none a deep one in an oxide, this method's HSE06 missed by 0.09 eV on average and by at most 0.42, so close levels or spins may be in the wrong order, and 14 of the 60 came out metastable or at or beyond a band's edge. Against 18 measured binding energies HSE06 missed by 0.21 eV on average and by at most 0.74, nearly always binding too strongly. Other functionals' values weren't checked against measurements. Levels in wide-gap oxides and nitrides are probably less sure, since they move with the share of exact exchange. The large cell moved about 95% of r²SCAN's levels and bindings by 0.09 eV or less, though it tends to move a layered host's further. Searching 61 defects again, with three times the random moves, found a lower state in HSE06 for 5 of them, by 0.2 to 0.5 eV, and at 7 of 183 stable charges.", "definitions": "Each charge has the lowest sites, shape and spin that were found for it, so a level may join states on unlike sites. Levels are thermodynamic. Stable charges, structures and unlabelled values are HSE06's. A level at or just beyond an edge is of a localised state, and may lie inside the real gap, above all where HSE06's is too narrow. Another functional's values are for the same charges, from its own valence band, and may lie outside its own gap. They're left out where no such state was obtained in it, or its lowest isn't counted. A state isn't counted if a carrier has over 30% of its weight spread on the far half of the atoms, so shallow, hydrogen-like levels are missing, and such a donor or acceptor shows as charged across the gap. Nor is one in which the host breaks down at an extreme charge, by joining its anions with more holes than the parts bring or by further atoms leaving their sites, though most that have a milder charge's shape do count, as do most pairs with v_O at +2. Such states weren't searched in full. A state's energy is its cell's less the perfect cell's, with its electrons exchanged at the valence band's top and no reservoir for its atoms. Its nearest atoms are in Å from its middle. An atom's moment is the spin in its share of the cell, which can be a neighbour's dangling bond's. A small v is a vacancy.", "notes_with_values_in_HSE06_unless_they_name_another_method": [], "band_gap_eV": {"HSE06": 0.75, "r2SCAN": 0.35}, "stable_charges_in_HSE06": [1], "charge_transition_levels": [], "states": [{"method": "HSE06", "charge": 1, "stable_for_fermi_levels_eV": [0.0, 0.75], "net_spin_μB": 0, "structure": "One As lies on a 4-fold site of Ge, with 4 Ge at 2.50 Å.", "energy_eV": {"HSE06": -561.391}, "of_which_Kumagai_Oba_correction_eV": 0.077, "nearest_atoms": ["As 0.00 0.00 0.00", "Ge 1.44 -1.44 1.45", "Ge -1.44 1.44 1.45", "Ge -1.44 -1.45 -1.44", "Ge 1.44 1.44 -1.44"]}], "search": {"charges_tried": [-1, 0, 1, 2, 3], "r2SCAN_relaxations_in_the_small_cell": 210, "r2SCAN_relaxations_in_the_main_cell": 8, "HSE06_relaxations": 1}, "host_crystal": {"lattice": "relaxed in r²SCAN", "primitive_cell_Å": ["0.0000 2.8377 -2.8377", "-2.8373 -2.8377 0.0000", "0.0000 2.8377 2.8377"], "atoms_Å": ["Ge -2.1280 0.7094 -2.1283", "Ge -0.7093 2.1283 2.1283"], "static_permittivity_in_r2SCAN_xx_yy_zz": [17.6, 17.6, 17.6], "supercells": {"small": {"atoms": 64, "nearest_image_Å": 11.3}, "main": {"atoms": 216, "nearest_image_Å": 17.0, "matrix": [[3, 6, 3], [3, 0, 3], [3, 0, -3]], "k_point": [0.23, -0.23, -0.25]}, "large": {"atoms": 440, "nearest_image_Å": 23.7}}}, "run_times": ["search of many r²SCAN relaxations, four at a time, in the small cell, 5 runs (64 atoms): 491 to 1,785 s each on 16 vCPUs (AMD EPYC).", "r²SCAN relaxation, in the main cell: 79 s on 32 vCPUs (AMD EPYC).", "r²SCAN relaxation, in the main cell, 8 runs: 6 to 17 s each on one H100.", "HSE06 band edges, in the primitive cell (2 atoms): 10 s on 32 vCPUs (AMD EPYC).", "r²SCAN band edges, in the primitive cell, 2 runs (2 atoms): 6 to 20 s each on 32 vCPUs (AMD EPYC).", "HSE06 relaxation, in the main cell, 2 runs: 16 to 18 s each on one H100.", "r²SCAN single point, in the main cell on 2×2×2 k-points: 239 s on 32 vCPUs (AMD EPYC).", "r²SCAN single point, in the main cell on 2×2×2 k-points, 3 runs: 10 to 11 s each on one H100.", "r²SCAN single point, in the main cell: 5 s on one H100.", "r²SCAN relaxation, in the large cell, 2 runs: 14 to 16 s each on one H100."]}